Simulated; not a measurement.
{"formula": "Ta4V2C3As3", "space_group": "C2/c", "property": "magnetic moments under pressure", "method": {"name": "r²SCAN, from cells of slightly less and more volume with the shape and atoms relaxed, at 0 K", "program": "dft", "known_error": "In our tests of r²SCAN on three strongly magnetic metals, the net moment's fall with pressure was within 12% of the measured one in two of them, but three times too small in YFe₂, and in 29 crystals whose d ln m/d ln V was 1 or more, another meta-GGA found no magnetic order in half, and typically differed by a factor of two in the rest."}, "notes": ["The values leave out spin–orbit coupling."], "caution": "The crystal's structure or ground state is in some doubt; see the notes after the results.", "values": {"log_moment_slope_with_log_volume": 7.42, "hydrostatic_bulk_modulus_GPa": 211}, "structure": {"cell": {"a": 9.795, "b": 5.654, "c": 12.119, "beta": 105.65}, "sites": [["Ta", "8f", 0.1153, 0.0873, 0.0967], ["Ta", "8f", 0.2196, 0.0812, 0.4033], ["V", "8f", 0.0512, 0.4191, 0.9129], ["C", "4c", 0.25, 0.25, 0], ["C", "8f", 0.0834, 0.2504, 0.5], ["As", "4e", 0, 0.8945, 0.25], ["As", "8f", 0.1555, 0.4277, 0.2504]], "relaxed_in": "r²SCAN", "starting_structure": "a calculated one from the Open Quantum Materials Database"}, "ground_state": {"method": "r²SCAN", "program": "dft", "energy_above_hull_meV_per_atom": 23, "magnetic_order": "antiferromagnetic"}, "notes_on_the_results": {"notes": ["With 2% less and more volume (steps of 0.02 in ln V), and the shape and atoms relaxed, in the same magnetic order, the pressure changes by +4.43 and −4.02 GPa, which is a bulk modulus of 211 GPa. Each 1% of volume changes a by 0.36%, b by 0.38% and c by 0.28%, and the angles too.", "The integral of the spin density's size, which is 0.17 μB per atom, changes by −14.31% when squeezed and by +15.37% when stretched, so d ln m/d ln V is 7.42.", "The remaining notes are on the crystal's structure and ground state.", "Only some starts reach its moments, and DFT often gives such a metal moments that the real one lacks, so this one's may not be real."]}, "run_times": {"this_property": ["r²SCAN relaxation in a fixed cell, 7 runs (24 atoms, 288 k-points, spin-polarised): from 3.0 min (3 steps) to 11 min (5 steps) on 16 vCPUs (Intel Xeon), summing to 45 min."]}}